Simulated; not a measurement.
{"formula": "AgZn2GaS4", "space_group": "I-42m", "property": "surface energy and band edges", "of": {"face": "(1 1 0)", "terminations": ["AgGaS2, with S at 1.82 Å beneath it as cut", "S, with 2 Zn at 0.15 Å beneath it as cut"]}, "method": {"name": "r²SCAN on a slab, with HSE06 for the band edges that are marked so", "program": "dft", "known_error": "In our tests on ten faces, ionisation energies were on average 0.4 eV off in HSE06 and 0.8 in r²SCAN, and up to 1.1 and 1.7 too low (MgO), and seven faces' affinities 0.3 and 0.4 eV off on average, and up to 0.9 and 1.2; the surface energy is untested."}, "notes": ["The cut breaks 4.8 Zn–S (2.35 Å), 2.4 Ag–S (2.52 Å) and 2.4 Ga–S (2.28 Å) bonds per nm², for the two new faces together.", "The slab's two sides differ, so its energy and stress are their means, and any pair of numbers is in the order of the terminations.", "The slab is bare and stoichiometric. A learned potential (PET-OMat) chose its cut and starting positions, from which r²SCAN relaxed it, with its middle held. A reconstruction may have been missed.", "The remaining notes are on the crystal's structure and ground state.", "r²SCAN puts Cu's and Ag's filled d levels too high, so such a compound's gap is typically 0.6 to 1.1 eV too narrow, and can close."], "values": {"mean_surface_energy_J_per_m2": 0.5, "ionisation_energy_eV": [6.09, 6.32], "electron_affinity_eV": [4.05, 4.28], "ionisation_energy_hse06_eV": [6.54, 6.78], "electron_affinity_hse06_eV": [3.82, 4.06], "mean_tensile_surface_stress_averaged_over_directions_N_per_m": 0.4, "outer_atoms_move_out_from_slab_middle_A": [{"S": 0.09, "Ga": -0.48, "Ag": -0.4}, {"S": 0.36}]}, "structure": {"cell": {"a": 5.553, "c": 10.637}, "sites": [["Ag", "2a", 0, 0, 0], ["Zn", "4d", 0, 0.5, 0.25], ["Ga", "2b", 0, 0, 0.5], ["S", "8i", 0.2313, 0.2313, 0.3702]], "relaxed_in": "r²SCAN", "starting_structure": "a calculated one, made by putting other elements into a structure from the Materials Project or the Crystallography Open Database and relaxing it with the learned potential PET-OMat", "slab": {"atoms": 40, "thickness_A": 19.6, "surface_cell": {"a": 6.61, "b": 6.61, "gamma": 107.1}}}, "ground_state": {"method": "r²SCAN", "program": "dft", "energy_above_hull_meV_per_atom": 10, "magnetic_order": "none"}, "run_times": {"this_property": ["The learned potential PET-OMat, first guess at the structure, which DFT may not use (8 atoms): 9 s on 4 vCPUs (AMD EPYC).", "The learned potential PET-OMat, screening and relaxations of candidate slabs, 3 runs (at most 128 atoms): from 67 s (1 face) to 8.2 min (13 faces) on 16 vCPUs (AMD EPYC), summing to 11 min.", "r²SCAN single point, 5 runs (cell with vacuum): from 23 s (48 atoms, 6 k-points) to 53 s (80 atoms, 8 k-points) on 16 vCPUs, summing to 2.9 min.", "r²SCAN single point, 8 runs: from 8 s (8 atoms, 112 k-points) to 39 s (32 atoms, 16 k-points, cell with vacuum) on 4 vCPUs (AMD EPYC), summing to 2.8 min.", "r²SCAN relaxation in a fixed cell, 6 runs (cell with vacuum): from 13 s (24 atoms, 9 k-points, 5 steps) to 66 s (80 atoms, 6 k-points, 5 steps) on 16 vCPUs (AMD EPYC), summing to 3.0 min.", "r²SCAN single point with band energies, 3 runs (cell with vacuum): from 35 s (32 atoms, 16 k-points, bands at 28 k-points) to 2.4 min (80 atoms, 8 k-points, bands at 18 k-points) on 16 vCPUs (AMD EPYC), summing to 3.6 min.", "r²SCAN single point with band energies (8 atoms, 75 k-points, bands at 1 k-point): 5 s on 4 vCPUs (AMD EPYC).", "HSE06 single point (8 atoms, 75 k-points): 9 s on 16 vCPUs (AMD EPYC).", "HSE06 single point, 3 runs (cell with vacuum): from 2.4 min (24 atoms, 4 k-points) to 98 min (48 atoms, 6 k-points) on 16 vCPUs (AMD EPYC), summing to 1.7 h.", "Together these used 34 vCPU-hours.", "These runs were for 3 cuts of its faces together."]}}